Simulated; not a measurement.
{"series": "Core levels after a step on hydroxylated wurtzite ZnO(0001), with 5.6 bridging OH per nm²: first InL₃ binds at O–H and loses L as HL; and in this step H₂O replaces the grafted group's L with OH, releasing HL", "what_changes": "the ligand L", "about": "These values are gathered from the members' own records, and the series may have further members that aren't given here. A pair of members is compared in the methods that have both. The methods disagree on it if two put it in opposite orders, each by more than any stated margin, and it's otherwise too close to tell if one is within that margin. Signs are counted likewise. A percentage is null where the mean size is within the margin. Agreement between methods doesn't show that they're right.", "quantities": [{"quantity": "In 3d5/2 binding energy from the clean face's vacuum level, in eV", "methods_and_checks": ["Plane-wave PAW DFT in VASP 6.6.1, as the difference of total energies with and without a core hole, corrected on a surface for the hole's periodic images. Each functional takes the same structure, which r²SCAN+rVV10 in our DFT code relaxed, mostly from a learned potential's proposal. Each element's binding energies are tied to one measured line, so the functionals' agreement on their size shows little, and it's their changes between members that test them. The runs have a frozen core, and on our test molecules r²SCAN's 2p shifts of Al, Si, P and S were on average 6 to 7% larger than all-electron PySCF's, by up to 0.6 eV, and some metals' were off by as large a share or more. A small shift whose initial- and final-state parts nearly cancel can be off by a larger one. A member with unlike atoms of an element gives the sort that its note names. Unless the quantity names an element, that atom can be of another element from one member to the next, as the one that binds comes first. Outside metals each face has its own zero, its vacuum level, so a change of binding energy between faces includes that of their potentials, and spectra wouldn't show it as it stands. Members can differ in their site and coverage, and their own records have the known errors."], "members": [{"member": "Et", "note": "3d5/2 of In in C2H6InO, bonded to O and C, and to 2 O of the surface; its own record has a doubt; its sort is unchecked against measurements", "r²SCAN": 447.75, "HSE06": 447.8, "PBEsol": 447.71}, {"member": "Me", "note": "3d5/2 of In in CH4InO, bonded to O and C, and to 2 O of the surface; its own record has a doubt; its sort is unchecked against measurements", "r²SCAN": 447.83, "HSE06": 447.88, "PBEsol": 447.8}, {"member": "NMe₂", "note": "3d5/2 of In in C2H7InNO, bonded to O and N, and to 2 O of the surface; its own record has a doubt; its sort is unchecked against measurements", "r²SCAN": 447.43, "HSE06": 447.48, "PBEsol": 447.41}], "agreement": {"margin": 0.1, "all methods": {"on_each_member's_sign": {"agree": 3, "disagree": 0}, "on_each_pair's_order": {"agree": 2, "disagree": 0, "too_close_to_tell": 1}}, "HSE06 against r²SCAN": {"on_each_member's_sign": {"agree": 3, "disagree": 0}, "on_each_pair's_order": {"agree": 2, "disagree": 0, "too_close_to_tell": 1}, "mean_difference": 0.05, "mean_absolute_difference_as_percent_of_the_mean_size": 0.0, "mean_absolute_difference_in_changes_between_members_as_percent_of_their_mean_size": 0.0}, "PBEsol against r²SCAN": {"on_each_member's_sign": {"agree": 3, "disagree": 0}, "on_each_pair's_order": {"agree": 2, "disagree": 0, "too_close_to_tell": 1}, "mean_difference": -0.03, "mean_absolute_difference_as_percent_of_the_mean_size": 0.0, "mean_absolute_difference_in_changes_between_members_as_percent_of_their_mean_size": 5.0}}}, {"quantity": "O 1s binding energy from the clean face's vacuum level, in eV", "methods_and_checks": ["Plane-wave PAW DFT in VASP 6.6.1, as the difference of total energies with and without a core hole, corrected on a surface for the hole's periodic images. Each functional takes the same structure, which r²SCAN+rVV10 in our DFT code relaxed, mostly from a learned potential's proposal. Each element's binding energies are tied to one measured line, so the functionals' agreement on their size shows little, and it's their changes between members that test them. The runs have a frozen core, and on our test molecules r²SCAN's 2p shifts of Al, Si, P and S were on average 6 to 7% larger than all-electron PySCF's, by up to 0.6 eV, and some metals' were off by as large a share or more. A small shift whose initial- and final-state parts nearly cancel can be off by a larger one. A member with unlike atoms of an element gives the sort that its note names. Unless the quantity names an element, that atom can be of another element from one member to the next, as the one that binds comes first. Outside metals each face has its own zero, its vacuum level, so a change of binding energy between faces includes that of their potentials, and spectra wouldn't show it as it stands. Members can differ in their site and coverage, and their own records have the known errors."], "members": [{"member": "Et", "note": "1s of O in C2H6InO, bonded to H and In, and to Zn of the surface; its own record has a doubt; its sort is unchecked against measurements", "r²SCAN": 534.65, "HSE06": 534.61, "PBEsol": 534.65}, {"member": "Me", "note": "1s of O in CH4InO, bonded to H and In, and to Zn of the surface; its own record has a doubt; its sort is unchecked against measurements", "r²SCAN": 534.72, "HSE06": 534.69, "PBEsol": 534.72}, {"member": "NMe₂", "note": "1s of O in C2H7InNO, bonded to H and In; its own record has a doubt; its sort is unchecked against measurements", "r²SCAN": 534.1, "HSE06": 534.08, "PBEsol": 534.17}], "agreement": {"margin": 0.1, "all methods": {"on_each_member's_sign": {"agree": 3, "disagree": 0}, "on_each_pair's_order": {"agree": 2, "disagree": 0, "too_close_to_tell": 1}}, "HSE06 against r²SCAN": {"on_each_member's_sign": {"agree": 3, "disagree": 0}, "on_each_pair's_order": {"agree": 2, "disagree": 0, "too_close_to_tell": 1}, "mean_difference": -0.03, "mean_absolute_difference_as_percent_of_the_mean_size": 0.0, "mean_absolute_difference_in_changes_between_members_as_percent_of_their_mean_size": 3.2}, "PBEsol against r²SCAN": {"on_each_member's_sign": {"agree": 3, "disagree": 0}, "on_each_pair's_order": {"agree": 2, "disagree": 0, "too_close_to_tell": 1}, "mean_difference": 0.0233, "mean_absolute_difference_as_percent_of_the_mean_size": 0.0, "mean_absolute_difference_in_changes_between_members_as_percent_of_their_mean_size": 11.3}}}, {"quantity": "C 1s binding energy from the clean face's vacuum level, in eV", "methods_and_checks": ["Plane-wave PAW DFT in VASP 6.6.1, as the difference of total energies with and without a core hole, corrected on a surface for the hole's periodic images. Each functional takes the same structure, which r²SCAN+rVV10 in our DFT code relaxed, mostly from a learned potential's proposal. Each element's binding energies are tied to one measured line, so the functionals' agreement on their size shows little, and it's their changes between members that test them. The runs have a frozen core, and on our test molecules r²SCAN's 2p shifts of Al, Si, P and S were on average 6 to 7% larger than all-electron PySCF's, by up to 0.6 eV, and some metals' were off by as large a share or more. A small shift whose initial- and final-state parts nearly cancel can be off by a larger one. A member with unlike atoms of an element gives the sort that its note names. Unless the quantity names an element, that atom can be of another element from one member to the next, as the one that binds comes first. Outside metals each face has its own zero, its vacuum level, so a change of binding energy between faces includes that of their potentials, and spectra wouldn't show it as it stands. Members can differ in their site and coverage, and their own records have the known errors."], "members": [{"member": "Et", "note": "1s of C in C2H6InO, bonded to 2 H, C and In; its own record has a doubt; its sort is unchecked against measurements", "r²SCAN": 287.73, "HSE06": 287.83, "PBEsol": 287.86}, {"member": "Me", "note": "1s of C in CH4InO, bonded to 3 H and In; its own record has a doubt; its sort is unchecked against measurements", "r²SCAN": 287.69, "HSE06": 287.79, "PBEsol": 287.78}, {"member": "NMe₂", "note": "1s of C in C2H7InNO, bonded to 3 H and N; its own record has a doubt; its sort is unchecked against measurements", "r²SCAN": 288.83, "HSE06": 288.88, "PBEsol": 288.77}], "agreement": {"margin": 0.1, "all methods": {"on_each_member's_sign": {"agree": 3, "disagree": 0}, "on_each_pair's_order": {"agree": 2, "disagree": 0, "too_close_to_tell": 1}}, "HSE06 against r²SCAN": {"on_each_member's_sign": {"agree": 3, "disagree": 0}, "on_each_pair's_order": {"agree": 2, "disagree": 0, "too_close_to_tell": 1}, "mean_difference": 0.0833, "mean_absolute_difference_as_percent_of_the_mean_size": 0.0, "mean_absolute_difference_in_changes_between_members_as_percent_of_their_mean_size": 4.4}, "PBEsol against r²SCAN": {"on_each_member's_sign": {"agree": 3, "disagree": 0}, "on_each_pair's_order": {"agree": 2, "disagree": 0, "too_close_to_tell": 1}, "mean_difference": 0.0533, "mean_absolute_difference_as_percent_of_the_mean_size": 0.0, "mean_absolute_difference_in_changes_between_members_as_percent_of_their_mean_size": 16.7}}}, {"quantity": "shift from the substrate's own line, of a surface atom that the species has changed, in eV", "methods_and_checks": ["Plane-wave PAW DFT in VASP 6.6.1, as the difference of total energies with and without a core hole, corrected on a surface for the hole's periodic images. Each functional takes the same structure, which r²SCAN+rVV10 in our DFT code relaxed, mostly from a learned potential's proposal. Each element's binding energies are tied to one measured line, so the functionals' agreement on their size shows little, and it's their changes between members that test them. The runs have a frozen core, and on our test molecules r²SCAN's 2p shifts of Al, Si, P and S were on average 6 to 7% larger than all-electron PySCF's, by up to 0.6 eV, and some metals' were off by as large a share or more. A small shift whose initial- and final-state parts nearly cancel can be off by a larger one. A member with unlike atoms of an element gives the sort that its note names. Unless the quantity names an element, that atom can be of another element from one member to the next, as the one that binds comes first. Outside metals each face has its own zero, its vacuum level, so a change of binding energy between faces includes that of their potentials, and spectra wouldn't show it as it stands. Members can differ in their site and coverage, and their own records have the known errors."], "members": [{"member": "Et", "note": "1s of surface O bonded to 2 Zn, and to In of the species; its own record has a doubt; its sort is unchecked against measurements. Its polar slab has a field that, by a PBEsol test of one ending, lowers the top's lines against the substrate's own by roughly 0.2 eV, which can be most of a shift.", "r²SCAN": -0.87, "HSE06": -0.8, "PBEsol": -0.88}, {"member": "Me", "note": "1s of surface O bonded to 2 Zn, and to In of the species; its own record has a doubt; its sort is unchecked against measurements. Its polar slab has a field that, by a PBEsol test of one ending, lowers the top's lines against the substrate's own by roughly 0.2 eV, which can be most of a shift.", "r²SCAN": -0.88, "HSE06": -0.81, "PBEsol": -0.89}, {"member": "NMe₂", "note": "1s of surface O bonded to Zn, and to In of the species; its own record has a doubt; its sort is unchecked against measurements. Its polar slab has a field that, by a PBEsol test of one ending, lowers the top's lines against the substrate's own by roughly 0.2 eV, which can be most of a shift.", "r²SCAN": -1.3, "HSE06": -1.25, "PBEsol": -1.3}], "agreement": {"margin": 0.1, "all methods": {"on_each_member's_sign": {"agree": 3, "disagree": 0}, "on_each_pair's_order": {"agree": 2, "disagree": 0, "too_close_to_tell": 1}}, "HSE06 against r²SCAN": {"on_each_member's_sign": {"agree": 3, "disagree": 0}, "on_each_pair's_order": {"agree": 2, "disagree": 0, "too_close_to_tell": 1}, "mean_difference": 0.0633, "mean_absolute_difference_as_percent_of_the_mean_size": 6.2, "mean_absolute_difference_in_changes_between_members_as_percent_of_their_mean_size": 4.7}, "PBEsol against r²SCAN": {"on_each_member's_sign": {"agree": 3, "disagree": 0}, "on_each_pair's_order": {"agree": 2, "disagree": 0, "too_close_to_tell": 1}, "mean_difference": -0.00667, "mean_absolute_difference_as_percent_of_the_mean_size": 0.7, "mean_absolute_difference_in_changes_between_members_as_percent_of_their_mean_size": 2.3}}}]}